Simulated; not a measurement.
{"material": "amorphous Be₀.₆Hf₀.₄O₁.₄ on Ge", "family": "amorphous insulators on silicon, germanium and other cubic channels", "design": {"channel": "Ge", "host": "Be", "guest": "Hf", "share": 0.4, "nitrogen": 0}, "what": "one periodic stack of amorphous Be₀.₆Hf₀.₄O₁.₄ and Ge(001), with two interfaces", "formula": "Be36Hf24Ge88O100", "method": "A stack is periodic, with two abrupt interfaces on Ge(001), and has no native oxide, interlayer, hydrogen or fixed charge. The insulator has just enough extra anions to take the electrons of the faces' cut bonds. The insulator was melted and quenched between the faces by the learned potential PET-MAD, with every mass set to 25 u, under restraints that keep the channel whole, its back bonds free of anions, the anions apart and the film unpolarised. Then r²SCAN relaxed it for up to about eight steps at one k-point, with the channel's inner planes held, and lined up the two sides by the potentials at their atoms. The insulator's edges are medians over 6 cells of the glass alone, which PET-MAD quenched and r²SCAN relaxed. They are from PBE0 with 1/ε∞ of exact exchange, in one snapshot of PET-MAD's zero-point and 300 K vibrations. The channel's edges are HSE06's at r²SCAN's lattice, with the valence edge raised as spin–orbit coupling raises r²SCAN's. The code is our DFT code, but for the channel's lattice and spin–orbit shift and the glass's ε∞, which are VASP's.", "check_against_measurements": {"summary": "This method failed its check, against internal photoemission from one group on 12 channels and photoemission from seven groups on silicon. Between channels, a change in the insulator's conduction edge over the channel's valence edge was 0.68 eV off (root mean square), where 0.5 was allowed and predicting no change gives 0.70. A change of insulator was 0.69 eV off for electrons, against 0.64, and 0.87 for holes, against 0.92. Without silica, both were about twice as far off as predicting no change. Against internal photoemission, the conduction edges of insulators other than silica lay 0.5 eV too low on silicon, on average, and 0.5 eV too high on germanium. Barriers for holes were 0.7 eV too high on average, and Al₂O₃'s and HfO₂'s on silicon 0.9 to 2.3 eV too high. Nine of the alloy channels weren't compared, SiGe among them. The channel's gap, which the barrier for electrons subtracts, is unchecked, as are the density, the permittivity and the bonds.", "properties": {}}, "caveats": ["The potential feels no long-range field, and it sets where the ions near the interface end up, and so the interface's dipole. Melting eight pairs again in r²SCAN moved their mean barriers by up to 0.7 eV, and the standard errors leave that out.", "A stack has a gap if r²SCAN gives it over 0.3 eV at its one k-point. The others are averaged in, and the mean is unsound if they are the majority.", "By our own rule, a cell is partly crystallised if its cations' strongest Bragg peak is over half a perfect crystal's. Glassy ones have 0.15 to 0.4 of it, and some lie between.", "The hybrid's gaps of these glasses can miss those of real films by about 2 eV either way. Silica's is 9.9 eV against a measured 8.9 (Afanas'ev and Stesmans, 2000)."], "this_stack": {"electron_barrier_ev": 3.938, "hole_barrier_ev": 2.398, "r2scan_gap_at_one_k_point_ev": 0.415}, "mean_of_all_stacks": {"electron_barrier_ev": 3.262, "hole_barrier_ev": 3.072, "percent_with_a_gap": 90.0}, "partly_crystallised": false, "strongest_bragg_peak_of_the_cations": 0.158, "mean_atom_of_the_channel_faces": {"bonds_to_insulator_anions": 1.875, "bonds_to_insulator_cations": 0.0, "bonds_along_the_face": 0.125, "share_with_under_four_bonds": 0.062}, "largest_force_left_ev_angstrom": 0.078, "quench_ps": 14.1, "structure_from_learned_potential": {"lattice_angstrom": [[11.361, 0.0, 0.0], [0.0, 11.361, 0.0], [0.0, 0.0, 30.429]], "sites_fractional": [["Ge", 0.0557, 0.0469, 0.4584], ["Ge", 0.2043, 0.2176, 0.4632], ["Ge", 0.0081, 0.5188, 0.4659], ["Ge", 0.2343, 0.7241, 0.4779], ["Ge", 0.4606, 0.0121, 0.485], ["Ge", 0.759, 0.2426, 0.4639], ["Ge", 0.5331, 0.5115, 0.4608], ["Ge", 0.7335, 0.7352, 0.4677], ["Ge", 0.1177, 0.3751, 0.4194], ["Ge", 0.3775, 0.1366, 0.4238], ["Ge", 0.1414, 0.8727, 0.4234], ["Ge", 0.3745, 0.6235, 0.4241], ["Ge", 0.6391, 0.3706, 0.4161], ["Ge", 0.8819, 0.1191, 0.4175], ["Ge", 0.6072, 0.8817, 0.4278], ["Ge", 0.8722, 0.6332, 0.4188], ["Ge", 0.9971, 0.2514, 0.3718], ["Ge", 0.2609, 0.0012, 0.3752], ["Ge", 0.0056, 0.7557, 0.3752], ["Ge", 0.2502, 0.5002, 0.3754], ["Ge", 0.5026, 0.2525, 0.374], ["Ge", 0.7439, 0.9934, 0.3763], ["Ge", 0.4978, 0.7524, 0.3762], ["Ge", 0.7566, 0.5027, 0.372], ["Ge", 0.125, 0.125, 0.3267], ["Ge", 0.375, 0.375, 0.3267], ["Ge", 0.125, 0.625, 0.3267], ["Ge", 0.375, 0.875, 0.3267], ["Ge", 0.625, 0.125, 0.3267], ["Ge", 0.875, 0.375, 0.3267], ["Ge", 0.625, 0.625, 0.3267], ["Ge", 0.875, 0.875, 0.3267], ["Ge", 0.0, 0.0, 0.28], ["Ge", 0.25, 0.25, 0.28], ["Ge", 0.0, 0.5, 0.28], ["Ge", 0.25, 0.75, 0.28], ["Ge", 0.5, 0.0, 0.28], ["Ge", 0.75, 0.25, 0.28], ["Ge", 0.5, 0.5, 0.28], ["Ge", 0.75, 0.75, 0.28], ["Ge", 0.125, 0.375, 0.2333], ["Ge", 0.375, 0.125, 0.2333], ["Ge", 0.125, 0.875, 0.2333], ["Ge", 0.375, 0.625, 0.2333], ["Ge", 0.625, 0.375, 0.2333], ["Ge", 0.875, 0.125, 0.2333], ["Ge", 0.625, 0.875, 0.2333], ["Ge", 0.875, 0.625, 0.2333], ["Ge", 0.0, 0.25, 0.1867], ["Ge", 0.25, 0.0, 0.1867], ["Ge", 0.0, 0.75, 0.1867], ["Ge", 0.25, 0.5, 0.1867], ["Ge", 0.5, 0.25, 0.1867], ["Ge", 0.75, 0.0, 0.1867], ["Ge", 0.5, 0.75, 0.1867], ["Ge", 0.75, 0.5, 0.1867], ["Ge", 0.125, 0.125, 0.14], ["Ge", 0.375, 0.375, 0.14], ["Ge", 0.125, 0.625, 0.14], ["Ge", 0.375, 0.875, 0.14], ["Ge", 0.625, 0.125, 0.14], ["Ge", 0.875, 0.375, 0.14], ["Ge", 0.625, 0.625, 0.14], ["Ge", 0.875, 0.875, 0.14], ["Ge", 0.9979, 0.0025, 0.0927], ["Ge", 0.2508, 0.2464, 0.0946], ["Ge", 0.0004, 0.5025, 0.0929], ["Ge", 0.2482, 0.7433, 0.0918], ["Ge", 0.5008, 0.002, 0.0953], ["Ge", 0.7451, 0.2524, 0.0899], ["Ge", 0.4974, 0.5055, 0.0891], ["Ge", 0.7544, 0.7423, 0.0927], ["Ge", 0.1194, 0.3656, 0.0504], ["Ge", 0.3853, 0.1316, 0.049], ["Ge", 0.1173, 0.8679, 0.0482], ["Ge", 0.3621, 0.6214, 0.0388], ["Ge", 0.6243, 0.3845, 0.0405], ["Ge", 0.869, 0.1195, 0.044], ["Ge", 0.6182, 0.867, 0.0525], ["Ge", 0.8855, 0.6285, 0.0424], ["Ge", 0.9778, 0.2666, 0.0008], ["Ge", 0.2684, 0.9826, 0.0126], ["Ge", 0.9802, 0.781, 0.9909], ["Ge", 0.2442, 0.464, 0.9974], ["Ge", 0.4764, 0.2742, 0.9969], ["Ge", 0.7451, 0.9748, 0.0041], ["Ge", 0.4827, 0.774, 0.9992], ["Ge", 0.7783, 0.4911, 0.9943], ["O", 0.1206, 0.5697, 0.669], ["O", 0.8443, 0.521, 0.7487], ["O", 0.4145, 0.8525, 0.5831], ["Be", 0.0861, 0.5655, 0.5463], ["O", 0.2352, 0.2798, 0.5143], ["O", 0.9148, 0.796, 0.8117], ["O", 0.8721, 0.6806, 0.8867], ["Be", 0.3699, 0.7156, 0.5745], ["O", 0.7019, 0.6912, 0.7891], ["Hf", 0.1511, 0.1079, 0.916], ["O", 0.246, 0.0246, 0.7219], ["O", 0.2655, 0.7451, 0.5338], ["O", 0.0161, 0.521, 0.8083], ["Hf", 0.238, 0.7682, 0.7898], ["Hf", 0.4785, 0.6668, 0.8943], ["Be", 0.9829, 0.7528, 0.6134], ["O", 0.2646, 0.6875, 0.6116], ["O", 0.8785, 0.3759, 0.9804], ["Be", 0.8659, 0.5525, 0.9047], ["O", 0.8191, 0.5291, 0.6506], ["O", 0.5463, 0.9892, 0.8423], ["Be", 0.9264, 0.7813, 0.706], ["Hf", 0.7478, 0.7745, 0.9177], ["Be", 0.5777, 0.0261, 0.6815], ["Hf", 0.8739, 0.4065, 0.6944], ["Hf", 0.5517, 0.8265, 0.8084], ["O", 0.8122, 0.9086, 0.8865], ["Hf", 0.0461, 0.0717, 0.8227], ["Be", 0.7648, 0.399, 0.7711], ["O", 0.6225, 0.9494, 0.7221], ["O", 0.3419, 0.5053, 0.6622], ["O", 0.7709, 0.5666, 0.9427], ["O", 0.8298, 0.8497, 0.9782], ["O", 0.4763, 0.6622, 0.8275], ["Be", 0.7811, 0.2982, 0.6078], ["O", 0.4751, 0.6221, 0.5787], ["O", 0.4521, 0.1046, 0.6848], ["Hf", 0.2172, 0.1892, 0.7524], ["Hf", 0.5235, 0.2164, 0.6318], ["Be", 0.6873, 0.0417, 0.5244], ["O", 0.0058, 0.6878, 0.7421], ["O", 0.7967, 0.732, 0.7056], ["Be", 0.4214, 0.8601, 0.6369], ["Hf", 0.1418, 0.9134, 0.6832], ["O", 0.3092, 0.0056, 0.9021], ["O", 0.368, 0.882, 0.8108], ["Hf", 0.3545, 0.3736, 0.877], ["O", 0.1218, 0.6164, 0.4887], ["Be", 0.7758, 0.8303, 0.5546], ["Hf", 0.0848, 0.3668, 0.9036], ["O", 0.2996, 0.9475, 0.6481], ["Hf", 0.5411, 0.5745, 0.7719], ["O", 0.3716, 0.8886, 0.9784], ["Be", 0.9558, 0.0465, 0.725], ["O", 0.199, 0.777, 0.722], ["Hf", 0.2463, 0.3261, 0.577], ["O", 0.9349, 0.4484, 0.8839], ["O", 0.8504, 0.3468, 0.8075], ["O", 0.82, 0.0791, 0.7259], ["Be", 0.0976, 0.6815, 0.7], ["O", 0.0677, 0.9738, 0.8808], ["O", 0.0632, 0.6688, 0.5838], ["Be", 0.1737, 0.7643, 0.5786], ["Hf", 0.2907, 0.0112, 0.5798], ["O", 0.4434, 0.2167, 0.8529], ["Hf", 0.7231, 0.04, 0.8525], ["O", 0.4983, 0.4315, 0.5081], ["Be", 0.0011, 0.8272, 0.7727], ["O", 0.1389, 0.6997, 0.8456], ["Hf", 0.0119, 0.7994, 0.8694], ["Be", 0.7606, 0.1817, 0.6962], ["Be", 0.3388, 0.8866, 0.9267], ["O", 0.9811, 0.4928, 0.5226], ["O", 0.138, 0.344, 0.6296], ["O", 0.131, 0.8978, 0.5896], ["O", 0.3606, 0.3699, 0.98], ["O", 0.5415, 0.9198, 0.6495], ["O", 0.6289, 0.6221, 0.4807], ["O", 0.5607, 0.9825, 0.5285], ["O", 0.4044, 0.4169, 0.8154], ["O", 0.1488, 0.4704, 0.952], ["O", 0.0349, 0.9906, 0.5103], ["Be", 0.1596, 0.5895, 0.614], ["O", 0.6338, 0.4269, 0.788], ["Be", 0.7544, 0.639, 0.7428], ["O", 0.6399, 0.5919, 0.7158], ["O", 0.5267, 0.2215, 0.9477], ["O", 0.7908, 0.9774, 0.5432], ["O", 0.0597, 0.2079, 0.8656], ["O", 0.8519, 0.3368, 0.492], ["O", 0.6217, 0.7704, 0.8723], ["Be", 0.1459, 0.5591, 0.8267], ["O", 0.1712, 0.048, 0.9758], ["O", 0.0357, 0.0593, 0.6754], ["O", 0.7045, 0.1501, 0.8984], ["Be", 0.5422, 0.8785, 0.5643], ["O", 0.6455, 0.3141, 0.5985], ["O", 0.5698, 0.7299, 0.9531], ["O", 0.4967, 0.7521, 0.7517], ["O", 0.0365, 0.2283, 0.949], ["O", 0.2152, 0.3739, 0.7559], ["O", 0.0494, 0.1254, 0.759], ["O", 0.1838, 0.1514, 0.5934], ["O", 0.759, 0.3119, 0.7263], ["Hf", 0.0286, 0.2042, 0.6389], ["O", 0.1065, 0.8892, 0.8004], ["Be", 0.6279, 0.1358, 0.9378], ["O", 0.1836, 0.4934, 0.5715], ["O", 0.4416, 0.5009, 0.9055], ["Hf", 0.3776, 0.046, 0.8442], ["Be", 0.9613, 0.5797, 0.7689], ["Hf", 0.9575, 0.9768, 0.5669], ["Be", 0.7396, 0.6318, 0.6708], ["Be", 0.7312, 0.9886, 0.7471], ["O", 0.8246, 0.7655, 0.5105], ["O", 0.644, 0.795, 0.5648], ["Be", 0.8887, 0.3974, 0.5342], ["O", 0.8727, 0.1035, 0.8232], ["O", 0.6902, 0.5544, 0.5766], ["O", 0.4269, 0.111, 0.5933], ["O", 0.6582, 0.136, 0.6644], ["O", 0.9744, 0.9032, 0.7298], ["Hf", 0.5273, 0.2822, 0.7993], ["O", 0.4893, 0.3269, 0.6834], ["O", 0.325, 0.9986, 0.5126], ["Be", 0.4363, 0.4487, 0.6922], ["O", 0.2445, 0.5893, 0.7886], ["O", 0.2463, 0.2571, 0.9087], ["O", 0.6737, 0.1831, 0.8062], ["Hf", 0.1932, 0.4133, 0.6892], ["Be", 0.7858, 0.7942, 0.8012], ["O", 0.6469, 0.0191, 0.9644], ["O", 0.2741, 0.2443, 0.6915], ["O", 0.4158, 0.4923, 0.7395], ["O", 0.8545, 0.39, 0.5819], ["O", 0.2329, 0.1125, 0.8147], ["Be", 0.3103, 0.4676, 0.7763], ["O", 0.4112, 0.2069, 0.7599], ["O", 0.9433, 0.1363, 0.5894], ["Be", 0.8076, 0.2201, 0.8087], ["O", 0.8498, 0.2624, 0.6517], ["Be", 0.9313, 0.4344, 0.8311], ["O", 0.6532, 0.6952, 0.6411], ["Be", 0.6231, 0.6784, 0.5912], ["Be", 0.7942, 0.5024, 0.6011], ["Hf", 0.54, 0.461, 0.5694], ["O", 0.1952, 0.449, 0.8608], ["Be", 0.3403, 0.0335, 0.6856], ["O", 0.3509, 0.7701, 0.9051], ["Be", 0.3485, 0.6401, 0.6497], ["O", 0.8872, 0.8264, 0.5919], ["O", 0.0216, 0.7752, 0.6639], ["Hf", 0.5826, 0.7863, 0.6917], ["O", 0.6709, 0.1495, 0.4948], ["O", 0.0357, 0.7756, 0.9382], ["Be", 0.4148, 0.2261, 0.7075], ["O", 0.4242, 0.7415, 0.6658], ["O", 0.7202, 0.914, 0.7945], ["O", 0.4138, 0.3499, 0.594], ["O", 0.0295, 0.3322, 0.6989]]}, "structure_after_r2scan": {"lattice_angstrom": [[11.361, 0.0, 0.0], [0.0, 11.361, 0.0], [0.0, 0.0, 30.429]], "sites_fractional": [["Ge", 0.0529, 0.0509, 0.4615], ["Ge", 0.1996, 0.2206, 0.4646], ["Ge", 0.0069, 0.5232, 0.4662], ["Ge", 0.2268, 0.7336, 0.4778], ["Ge", 0.4518, 0.0397, 0.4892], ["Ge", 0.7525, 0.2489, 0.4641], ["Ge", 0.527, 0.5168, 0.4607], ["Ge", 0.7312, 0.7345, 0.4691], ["Ge", 0.118, 0.379, 0.419], ["Ge", 0.3711, 0.1399, 0.4208], ["Ge", 0.1336, 0.8784, 0.4243], ["Ge", 0.3703, 0.6302, 0.4253], ["Ge", 0.6336, 0.3752, 0.4168], ["Ge", 0.8799, 0.1233, 0.4201], ["Ge", 0.6149, 0.8821, 0.4248], ["Ge", 0.8709, 0.6332, 0.4178], ["Ge", 0.9966, 0.2517, 0.3726], ["Ge", 0.2565, 0.9985, 0.3748], ["Ge", 0.0049, 0.757, 0.3751], ["Ge", 0.2506, 0.5032, 0.3755], ["Ge", 0.5036, 0.2533, 0.3733], ["Ge", 0.7476, 0.9969, 0.3761], ["Ge", 0.4977, 0.7539, 0.3763], ["Ge", 0.754, 0.5024, 0.3719], ["Ge", 0.125, 0.125, 0.3267], ["Ge", 0.375, 0.375, 0.3267], ["Ge", 0.125, 0.625, 0.3267], ["Ge", 0.375, 0.875, 0.3267], ["Ge", 0.625, 0.125, 0.3267], ["Ge", 0.875, 0.375, 0.3267], ["Ge", 0.625, 0.625, 0.3267], ["Ge", 0.875, 0.875, 0.3267], ["Ge", 0.0, 0.0, 0.28], ["Ge", 0.25, 0.25, 0.28], ["Ge", 0.0, 0.5, 0.28], ["Ge", 0.25, 0.75, 0.28], ["Ge", 0.5, 0.0, 0.28], ["Ge", 0.75, 0.25, 0.28], ["Ge", 0.5, 0.5, 0.28], ["Ge", 0.75, 0.75, 0.28], ["Ge", 0.125, 0.375, 0.2333], ["Ge", 0.375, 0.125, 0.2333], ["Ge", 0.125, 0.875, 0.2333], ["Ge", 0.375, 0.625, 0.2333], ["Ge", 0.625, 0.375, 0.2333], ["Ge", 0.875, 0.125, 0.2333], ["Ge", 0.625, 0.875, 0.2333], ["Ge", 0.875, 0.625, 0.2333], ["Ge", 0.0, 0.25, 0.1867], ["Ge", 0.25, 0.0, 0.1867], ["Ge", 0.0, 0.75, 0.1867], ["Ge", 0.25, 0.5, 0.1867], ["Ge", 0.5, 0.25, 0.1867], ["Ge", 0.75, 0.0, 0.1867], ["Ge", 0.5, 0.75, 0.1867], ["Ge", 0.75, 0.5, 0.1867], ["Ge", 0.125, 0.125, 0.14], ["Ge", 0.375, 0.375, 0.14], ["Ge", 0.125, 0.625, 0.14], ["Ge", 0.375, 0.875, 0.14], ["Ge", 0.625, 0.125, 0.14], ["Ge", 0.875, 0.375, 0.14], ["Ge", 0.625, 0.625, 0.14], ["Ge", 0.875, 0.875, 0.14], ["Ge", 0.9988, 0.0007, 0.0927], ["Ge", 0.249, 0.2478, 0.0962], ["Ge", 0.0005, 0.5032, 0.0927], ["Ge", 0.249, 0.7426, 0.0918], ["Ge", 0.5002, 0.0021, 0.0962], ["Ge", 0.7467, 0.2516, 0.0907], ["Ge", 0.4986, 0.506, 0.0895], ["Ge", 0.7542, 0.7432, 0.0925], ["Ge", 0.1245, 0.3685, 0.0505], ["Ge", 0.3798, 0.1304, 0.0517], ["Ge", 0.1207, 0.8685, 0.0479], ["Ge", 0.3648, 0.6222, 0.0377], ["Ge", 0.6276, 0.3841, 0.0422], ["Ge", 0.8719, 0.121, 0.0435], ["Ge", 0.6162, 0.8692, 0.052], ["Ge", 0.8854, 0.6285, 0.0414], ["Ge", 0.9846, 0.2677, 0.0021], ["Ge", 0.2661, 0.9877, 0.0116], ["Ge", 0.989, 0.7793, 0.9906], ["Ge", 0.2547, 0.458, 0.9967], ["Ge", 0.481, 0.2663, 0.003], ["Ge", 0.753, 0.9685, 0.0049], ["Ge", 0.4796, 0.7813, 0.998], ["Ge", 0.7791, 0.4876, 0.995], ["O", 0.111, 0.5845, 0.6678], ["O", 0.8351, 0.5408, 0.7484], ["O", 0.4055, 0.8662, 0.5817], ["Be", 0.0787, 0.5758, 0.5463], ["O", 0.2315, 0.2848, 0.5148], ["O", 0.9087, 0.8063, 0.8115], ["O", 0.8615, 0.7045, 0.8947], ["Be", 0.3614, 0.73, 0.5736], ["O", 0.6936, 0.7113, 0.7874], ["Hf", 0.1522, 0.1192, 0.9143], ["O", 0.2338, 0.0406, 0.7188], ["O", 0.2538, 0.7615, 0.5337], ["O", 0.008, 0.5423, 0.8077], ["Hf", 0.2282, 0.7869, 0.7867], ["Hf", 0.4773, 0.682, 0.8926], ["Be", 0.9724, 0.7648, 0.6127], ["O", 0.2553, 0.7014, 0.6111], ["O", 0.8852, 0.3767, 0.9836], ["Be", 0.8557, 0.5702, 0.9072], ["O", 0.807, 0.5408, 0.6508], ["O", 0.5399, 0.0119, 0.8356], ["Be", 0.9154, 0.7979, 0.7046], ["Hf", 0.7367, 0.8204, 0.9169], ["Be", 0.5691, 0.0417, 0.6795], ["Hf", 0.864, 0.4212, 0.6952], ["Hf", 0.5454, 0.8455, 0.8053], ["O", 0.8168, 0.9334, 0.8812], ["Hf", 0.0398, 0.0868, 0.821], ["Be", 0.7562, 0.4227, 0.7716], ["O", 0.614, 0.9649, 0.7205], ["O", 0.3329, 0.522, 0.6615], ["O", 0.7614, 0.554, 0.944], ["O", 0.8435, 0.8512, 0.9808], ["O", 0.475, 0.6804, 0.8263], ["Be", 0.7729, 0.3075, 0.6074], ["O", 0.4662, 0.6362, 0.5765], ["O", 0.443, 0.1193, 0.6836], ["Hf", 0.2074, 0.2032, 0.75], ["Hf", 0.5134, 0.2325, 0.6308], ["Be", 0.6803, 0.0485, 0.5219], ["O", 0.9989, 0.7059, 0.7413], ["O", 0.7862, 0.7486, 0.7039], ["Be", 0.4141, 0.8765, 0.635], ["Hf", 0.1319, 0.9271, 0.678], ["O", 0.3115, 0.0207, 0.8996], ["O", 0.3586, 0.8992, 0.8088], ["Hf", 0.3451, 0.3923, 0.874], ["O", 0.1156, 0.6246, 0.4888], ["Be", 0.7708, 0.8394, 0.5535], ["Hf", 0.0788, 0.3781, 0.9026], ["O", 0.2948, 0.9626, 0.6465], ["Hf", 0.5302, 0.5924, 0.7701], ["O", 0.3717, 0.8984, 0.9775], ["Be", 0.9466, 0.0606, 0.7229], ["O", 0.1899, 0.7936, 0.7181], ["Hf", 0.2388, 0.3375, 0.5774], ["O", 0.9328, 0.4712, 0.8849], ["O", 0.8417, 0.3725, 0.8087], ["O", 0.8118, 0.0958, 0.7236], ["Be", 0.0874, 0.6983, 0.6981], ["O", 0.0651, 0.987, 0.8792], ["O", 0.0539, 0.6803, 0.5832], ["Be", 0.1635, 0.7766, 0.5796], ["Hf", 0.276, 0.0272, 0.5802], ["O", 0.4383, 0.237, 0.8508], ["Hf", 0.7165, 0.0634, 0.8467], ["O", 0.4907, 0.4382, 0.5081], ["Be", 0.992, 0.8424, 0.7712], ["O", 0.1314, 0.7189, 0.844], ["Hf", 0.0034, 0.8136, 0.8701], ["Be", 0.7536, 0.1972, 0.6935], ["Be", 0.3389, 0.9023, 0.9247], ["O", 0.9762, 0.4981, 0.5225], ["O", 0.1301, 0.3573, 0.6289], ["O", 0.1195, 0.9084, 0.5955], ["O", 0.3708, 0.3614, 0.9805], ["O", 0.5356, 0.9364, 0.6462], ["O", 0.6283, 0.622, 0.4812], ["O", 0.553, 0.9938, 0.5295], ["O", 0.3954, 0.436, 0.8131], ["O", 0.1575, 0.4711, 0.9525], ["O", 0.0409, 0.0033, 0.5153], ["Be", 0.1513, 0.6018, 0.6137], ["O", 0.625, 0.4486, 0.788], ["Be", 0.7445, 0.657, 0.7414], ["O", 0.6309, 0.6085, 0.7143], ["O", 0.5337, 0.174, 0.9636], ["O", 0.7871, 0.9858, 0.5388], ["O", 0.0541, 0.2215, 0.8662], ["O", 0.8442, 0.3399, 0.494], ["O", 0.6136, 0.8007, 0.8712], ["Be", 0.1379, 0.5792, 0.8253], ["O", 0.1725, 0.0532, 0.974], ["O", 0.0248, 0.0739, 0.6729], ["O", 0.6879, 0.1496, 0.8988], ["Be", 0.535, 0.8895, 0.5652], ["O", 0.6376, 0.3271, 0.5978], ["O", 0.5658, 0.7405, 0.9521], ["O", 0.4876, 0.7693, 0.7495], ["O", 0.0408, 0.2361, 0.9496], ["O", 0.2054, 0.3902, 0.7545], ["O", 0.0401, 0.1401, 0.7573], ["O", 0.1638, 0.1625, 0.593], ["O", 0.7513, 0.3292, 0.7285], ["Hf", 0.0157, 0.2206, 0.6379], ["O", 0.0983, 0.9076, 0.7971], ["Be", 0.6287, 0.1091, 0.9391], ["O", 0.1775, 0.5051, 0.571], ["O", 0.4328, 0.5167, 0.904], ["Hf", 0.3721, 0.0645, 0.8406], ["Be", 0.9519, 0.6, 0.7683], ["Hf", 0.9452, 0.9934, 0.5685], ["Be", 0.7277, 0.6441, 0.67], ["Be", 0.7256, 0.0035, 0.7439], ["O", 0.8225, 0.7679, 0.5112], ["O", 0.6379, 0.8064, 0.563], ["Be", 0.8822, 0.4044, 0.5351], ["O", 0.8685, 0.1304, 0.821], ["O", 0.6828, 0.5652, 0.5758], ["O", 0.407, 0.1326, 0.5922], ["O", 0.6486, 0.1515, 0.663], ["O", 0.9612, 0.9187, 0.7287], ["Hf", 0.5187, 0.3024, 0.7966], ["O", 0.4824, 0.3422, 0.6825], ["O", 0.3144, 0.0208, 0.5132], ["Be", 0.4278, 0.4639, 0.6904], ["O", 0.238, 0.6074, 0.7872], ["O", 0.2442, 0.2701, 0.9061], ["O", 0.6682, 0.2078, 0.8057], ["Hf", 0.1841, 0.4288, 0.6883], ["Be", 0.7805, 0.8112, 0.7995], ["O", 0.6718, 0.9799, 0.9553], ["O", 0.2678, 0.2619, 0.6899], ["O", 0.4079, 0.5059, 0.7378], ["O", 0.8488, 0.4014, 0.5829], ["O", 0.223, 0.1306, 0.8133], ["Be", 0.3009, 0.4848, 0.7742], ["O", 0.4027, 0.221, 0.7586], ["O", 0.9205, 0.1532, 0.5896], ["Be", 0.8028, 0.2452, 0.8058], ["O", 0.8364, 0.2768, 0.6532], ["Be", 0.9243, 0.4585, 0.8319], ["O", 0.6437, 0.7081, 0.6393], ["Be", 0.6165, 0.6898, 0.5895], ["Be", 0.7848, 0.5128, 0.6014], ["Hf", 0.5312, 0.4749, 0.5689], ["O", 0.1849, 0.4658, 0.8598], ["Be", 0.3312, 0.0485, 0.6841], ["O", 0.3509, 0.7851, 0.9038], ["Be", 0.3396, 0.6564, 0.6493], ["O", 0.8767, 0.84, 0.5917], ["O", 0.0087, 0.7876, 0.6629], ["Hf", 0.5749, 0.8026, 0.6893], ["O", 0.6569, 0.1566, 0.4931], ["O", 0.0474, 0.786, 0.9385], ["Be", 0.4064, 0.2411, 0.7062], ["O", 0.4162, 0.7585, 0.6641], ["O", 0.7186, 0.9327, 0.7919], ["O", 0.4049, 0.3669, 0.5947], ["O", 0.0202, 0.3456, 0.6979]]}, "definitions": "The barrier for holes is the channel's valence edge less the insulator's, and that for electrons is the insulator's conduction edge less the channel's. By our own rule, the glass's valence edge passes over one filled level for every 20 anions, which in oxides usually puts it 0.2 to 0.7 eV under the highest, and with nitrogen can put it further. Its conduction edge passes over up to as many empty levels that are spread over fewer than ten atoms.", "run_times": ["r²SCAN and HSE06 on the channel's crystal in our DFT code (8 atoms): 44 s on 16 vCPUs (Intel Xeon).", "melt, quench and vibrations of the glass with PET-MAD, 6 runs (120 atoms): 1,316 to 4,186 s each on 4 vCPUs (AMD EPYC, Intel Xeon).", "r²SCAN relaxation of the glass in our DFT code, 6 runs (120 atoms): 196 to 1,055 s each on 16 vCPUs (AMD EPYC, Intel Xeon).", "levels of the glass in our DFT code, once with HSE06 and twice with dielectric-dependent PBE0, 6 runs (120 atoms): 458 to 954 s each on 16 vCPUs (AMD EPYC, Intel Xeon).", "melt and quench of the insulator on the channel with PET-MAD, 10 runs (248 atoms): 829 to 1,494 s each on 16 vCPUs (AMD EPYC, Intel Xeon).", "r²SCAN relaxation of the stack in our DFT code, 10 runs (248 atoms): 217 to 675 s each on 16 vCPUs (AMD EPYC, Intel Xeon)."]}